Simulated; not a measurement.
{"formula": "CuN4O10", "space_group": "P2_1/m", "property": "Bader charges", "method": {"name": "r²SCAN+U+rVV10 (U = 3 eV on Cu), with Bader's analysis of the density", "program": "our DFT code", "known_error": "In our tests on over 100 crystals, our DFT code's and VASP's mean charges of an element differed by 0.01 e in the median, and by about 0.3 e at most, in perchlorates, where our DFT code's match a calculation with all the electrons."}, "notes": ["Sites are numbered by element in the order of the structure's list, and are given only where an element's atoms differ by 0.05 e or more.", "A Bader charge is not an oxidation state: in a salt it's usually smaller, and in an alloy it also counts how the atoms share the space.", "Our own script averages the atoms' charges, and gives any maximum of the density on a bond between two like atoms of a non-metal or metalloid to those atoms.", "The remaining notes are on the crystal's structure and ground state.", "In our tests on ten oxides and oxychlorides of divalent Cu, the gap in r²SCAN with a U missed measured ones by 0.4 eV on average, and was from 1.0 too narrow to 0.4 too wide.", "r²SCAN+U+rVV10 can choose the wrong magnetic order, or give one to a crystal that really has none."], "structure": {"cell": {"a": 4.619, "b": 11.009, "c": 6.884, "beta": 99.67}, "sites": [["Cu", "2a", 0, 0, 0], ["N", "2e", 0.1387, 0.25, 0.0655], ["N", "2e", 0.658, 0.25, 0.4279], ["N", "4f", 0.4889, 0.5607, 0.2855], ["O", "2e", 0.2645, 0.25, 0.9241], ["O", "2e", 0.881, 0.25, 0.5096], ["O", "4f", 0.0684, 0.1534, 0.1473], ["O", "4f", 0.2231, 0.5916, 0.2188], ["O", "4f", 0.3886, 0.519, 0.795], ["O", "4f", 0.386, 0.1144, 0.5648]], "relaxed_in": "r²SCAN+U+rVV10 (U = 3 eV on Cu)", "starting_structure": "a calculated one from the Open Quantum Materials Database"}, "values": {"mean_charges_e": {"Cu": 1.32, "N": 0.91, "O": -0.5}, "charges_of_unlike_sites_e": {"O1": -0.46, "O2": -0.32, "O3": -0.56, "O4": -0.58, "O5": -0.51, "O6": -0.45}, "mean_basin_volumes_Å3": {"Cu": 9.6, "N": 6.7, "O": 13.5}}, "ground_state": {"method": "r²SCAN+U+rVV10", "program": "our DFT code", "energy_above_hull_meV_per_atom": 17, "magnetic_order": "antiferromagnetic"}, "run_times": {"this_property": ["Our DFT code, r²SCAN+U+rVV10 single point with Bader charges (30 atoms, 120 k-points, spin-polarised): 91 s on 16 vCPUs (Intel Xeon)."]}}